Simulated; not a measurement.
{"formula": "MgMo2O5", "space_group": "Cmcm", "property": "refractive index and optical absorption", "method": {"name": "r²SCAN+U by independent particles, moved to HSE06's gap, without excitons, local fields, phonons or spin–orbit coupling", "program": "dft", "known_error": "We have no test on magnets, and in our tests on 54 other crystals with direct gaps over 1.2 eV, it missed the refractive index measured below the gap by 3% on average."}, "notes": ["Those differ slightly, which adds to the error of any difference between the runs, and can by itself fail a check.", "In a magnet one shift for all transitions is crude, and those within an ion's own shell, which colour many such crystals, are missing. Its magnetic order, with its orbitals, has less symmetry than the given structure, and so adds to any difference between polarisations. Domains, or warmth, would average that part out.", "The onsets share the error of HSE06's gap. In our one test on a magnet of a 4d or 5d metal HSE06's gap was about 2 eV wider than the measured one, and in 44 magnetic insulators of 3d metals it missed by 0.7 eV on average.", "The remaining notes are on the crystal's structure and ground state.", "The gap in r²SCAN+U may be too narrow, but a U on Mo or W can also open a gap in a crystal that is really a metal.", "r²SCAN+U can choose the wrong magnetic order, or give one to a crystal that really has none."], "caution": "Some of these results are doubtful; see the notes after them.", "structure": {"cell": {"a": 3.812, "b": 10.216, "c": 10.335}, "sites": [["Mg", "4c", 0, 0.1883, 0.25], ["Mo", "8f", 0, 0.1332, 0.5689], ["O", "4c", 0, 0.7693, 0.25], ["O", "8f", 0, 0.0448, 0.1152], ["O", "8f", 0, 0.3113, 0.0607]], "relaxed_in": "r²SCAN+U (U = 2.7 eV on Mo)", "starting_structure": "a calculated one from the Alexandria database"}, "values": {"refractive_index_at_long_wavelengths": 2.2, "electronic_permittivity": 4.85, "refractive_index_at_589_nm": 2.54, "refractive_index_at_589_nm_by_polarisation": {"along a": 2.57, "along b": 2.79, "along c": 2.23}, "birefringence_at_long_wavelengths": 0.226, "birefringence_at_589_nm": 0.58, "abbe_number": null, "onset_of_direct_absorption_at_1_per_μm_eV": 2.01, "onset_above_band_gap_eV": 0.12, "onset_of_direct_absorption_at_10_per_μm_eV": 2.24, "direct_absorption_at_589_nm_per_μm": 3.3, "efficiency_of_an_ideal_solar_cell_0.5_μm_thick_by_direct_absorption_percent": 21.2}, "ground_state": {"method": "r²SCAN+U", "program": "dft", "energy_above_hull_meV_per_atom": 95, "magnetic_order": "antiferromagnetic"}, "notes_on_the_results": {"notes": ["Every transition is moved up by 0.20 eV, which makes the least direct gap 1.91 eV, as in HSE06. That is also its band gap, to within 0.02 eV.", "The transition across r²SCAN+U's least direct gap is forbidden or nearly so: its Kane energy 2|p|²/m is under 0.01 eV. The first transition at that point whose mean Kane energy is 1 eV or more lies 2.41 eV higher.", "Some polarisation reaches 1 per μm at 1.98 eV, and at 2.13 eV all of them do, a spread of 0.15 eV. By axis, it is first reached at 1.99 eV along a, 2.03 eV along b and 2.13 eV along c.", "Up to 9 eV, the mean ε₂, smoothed, has peaks of 2.0 at 2.3 eV and 3.1 at 4.4 eV.", "Light of 589 nm lies above the direct gap, so the index there is the real part of a complex one, which we haven't tested and which can change fast with the wavelength. The mean index doesn't rise from 656 nm to 486, where it is 2.40 and 2.16, so it has no Abbe number.", "Sunlight (AM1.5G) offers 17.2 mA/cm² above the band gap of 1.89 eV, of which a film 500 nm thick on a mirror, with no reflection at its front, absorbs 14.5. With only the radiative loss of a perfect absorber with that gap, a film's efficiency would be 21.2%.", "The order of its spins splits polarisations that the given structure makes alike, so the spread of the onsets is unsure, and the birefringence may owe something to that order.", "HSE06 can hold up moments and open a false gap in a compound of a 4d or 5d metal that is really a metal, as many ruthenates and molybdates are.", "The remaining notes are on the crystal's structure and ground state.", "A U works against bonds between atoms of Mo or W, and favours moments in their place: in our tests with r²SCAN, it removed the pairs of MoO₂'s measured structure, and took the real La₂Mo₂O₇ from 9 to 67 meV per atom above the hull. Here such atoms have moments and lie near enough to bond, so those moments, the structure and any gap may be false, and the crystal may seem more stable than it is."]}, "run_times": {"this_property": ["HSE06 single point with band energies (32 atoms, 24 k-points, bands at 5 k-points, spin-polarised): 1.9 min on 16 vCPUs (AMD EPYC).", "PBEsol+U single point, 2 runs (32 atoms, 6 k-points, spin-polarised): 10 to 12 s each on 4 vCPUs (AMD EPYC).", "PBEsol+U search for the lowest filling of the orbitals (32 atoms, 6 k-points, spin-polarised, light settings): 66 s on 4 vCPUs (AMD EPYC).", "HSE06 single point with band energies (32 atoms, 24 k-points, bands at 5 k-points, spin-polarised): 8.0 min on 16 vCPUs (AMD EPYC).", "r²SCAN+U single point with independent-particle optics, 2 runs (32 atoms, 108 k-points, spin-polarised): 72 s (1 k-point for the optics, 85 empty bands) and 22 min (130 empty bands) on 16 vCPUs (AMD EPYC).", "Together these used 9.0 vCPU-hours."]}}